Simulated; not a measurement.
{"formula": "BaZnBi2", "space_group": "I4/mmm", "property": "Seebeck coefficient against doping and temperature", "of": {"carriers": "electrons"}, "method": {"name": "Boltzmann equation at a constant relaxation time, on HSE06's bands with spin–orbit coupling, as our own script fitted them to its levels and r²SCAN's", "program": "The DFT code and BoltzTraP2 26.3.1", "known_error": "In our tests on five undoped semimetals at 300 K, it had the wrong sign in two, and missed the measured coefficients by 8 to 79 μV/K, while it gave another, Fe₂VAl, a false gap of about 1 eV. In later tests with the DFT code on ScAs and WSi₂, whose bands overlap by over 1 eV, it had the right signs, and missed their small coefficients by up to 7 μV/K. Our only test on a doped crystal whose bands overlap by over 0.1 eV in r²SCAN was Cu₃SbSe₄, which is really a semiconductor, and there it missed measured coefficients by up to 370 μV/K."}, "notes": ["BoltzTraP2 interpolated the bands from 598 k-points that symmetry leaves distinct, and misses further points near the edges by about 7 meV.", "Each mass is that of one parabolic band with as many electrons and the same conductivity or Seebeck coefficient. Those are of the electrons alone, and count the undoped crystal's own among them.", "While one sign of carrier conducts, the coefficient depends on how the relaxation time changes with energy, and not on its length. The second set of values has scattering in proportion to the density of states, which in doped crystals missed measurements by more, nearly always falling short, and sometimes had the wrong sign. Among undoped semimetals it had the measured sign in CoSi, NbP, NbAs, TaAs and ScAs, but on r²SCAN's bands not in Fe₂VAl.", "Doping only moves the Fermi level in the static crystal's bands, which is crude at 10²¹ per cm³. Phonon drag and polarons are left out, and whether the crystal can be so doped or so heated isn't calculated."], "caution": "Some of these results are doubtful; see the notes after them.", "structure": {"cell": {"a": 4.608, "c": 23.812}, "sites": [["Ba", "4e", 0, 0, 0.1196], ["Zn", "4d", 0, 0.5, 0.25], ["Bi", "4c", 0, 0.5, 0], ["Bi", "4e", 0, 0, 0.3197]], "relaxed_in": "r²SCAN+rVV10", "starting_structure": "a calculated one from the Materials Project"}, "values": {"net_doping_per_cm3": [1e+18, 1e+19, 1e+20, 1e+21], "seebeck_coefficient_microvolt_per_K": {"300 K": [38, 38, 29, -51], "600 K": [17, 15, -1, -73], "900 K": [-5, -6, -18, -72]}, "seebeck_coefficient_with_scattering_by_density_of_states_microvolt_per_K": {"300 K": [41, 40, 34, -47], "600 K": [25, 24, 17, -71], "900 K": [-6, -6, -13, -72]}, "seebeck_coefficient_by_axis_microvolt_per_K": {"a": {"300 K": [43, 43, 34, -54], "600 K": [19, 18, 1, -76], "900 K": [-5, -6, -17, -74]}, "c": {"300 K": [-58, -57, -44, 36], "600 K": [-50, -49, -44, 41], "900 K": [-22, -22, -20, 38]}}, "conductivity_over_relaxation_time_1e18_per_ohm_m_s": {"300 K": [77, 76, 68, 180], "600 K": [94, 93, 91, 180], "900 K": [120, 120, 120, 180]}, "conductivity_over_relaxation_time_by_axis_1e18_per_ohm_m_s": {"a": {"300 K": [110, 110, 95, 260], "600 K": [140, 130, 130, 260], "900 K": [170, 170, 170, 270]}, "c": {"300 K": [11, 11, 13, 14], "600 K": [11, 11, 12, 13], "900 K": [11, 11, 11, 11]}}, "undoped_seebeck_coefficient_microvolt_per_K": {"300 K": 38, "600 K": 17, "900 K": -5}, "undoped_seebeck_coefficient_with_scattering_by_density_of_states_microvolt_per_K": {"300 K": 41, "600 K": 25, "900 K": -6}, "undoped_seebeck_coefficient_by_axis_microvolt_per_K": {"a": {"300 K": 43, "600 K": 19, "900 K": -5}, "c": {"300 K": -58, "600 K": -50, "900 K": -22}}, "undoped_conductivity_over_relaxation_time_1e18_per_ohm_m_s": {"300 K": 77, "600 K": 94, "900 K": 120}, "undoped_conductivity_over_relaxation_time_by_axis_1e18_per_ohm_m_s": {"a": {"300 K": 110, "600 K": 140, "900 K": 170}, "c": {"300 K": 11, "600 K": 11, "900 K": 11}}, "undoped_carriers_of_each_sign_per_cm3": {"300 K": 1.7e+20, "600 K": 2.3e+20, "900 K": 3.2e+20}, "fermi_level_above_the_conduction_band_bottom_eV": {"300 K": [0.08, 0.08, 0.1, 0.26], "600 K": [0.08, 0.08, 0.1, 0.25], "900 K": [0.08, 0.08, 0.09, 0.25]}, "conductivity_mass_in_electron_masses": {"300 K": [0.37, 0.37, 0.34, 0.16], "600 K": [0.24, 0.24, 0.22, 0.17], "900 K": [0.2, 0.2, 0.19, 0.18]}, "seebeck_mass_in_electron_masses": {"300 K": [1.7, 1.8, 2.1, 1.8], "600 K": [2.1, 2.1, 2.1, 1.6], "900 K": [1.7, 1.7, 1.7, 1.3]}, "highest_power_factor_over_relaxation_time_1e10_W_per_m_K2_s": {"300 K": 57, "600 K": 96, "900 K": 96}, "doping_at_that_power_factor_per_cm3": {"300 K": 7e+20, "600 K": 9e+20, "900 K": 1e+21}, "seebeck_coefficient_at_that_power_factor_microvolt_per_K": {"300 K": -69, "600 K": -76, "900 K": -72}, "overlap_of_these_bands_eV": 0.19}, "ground_state": {"method": "r²SCAN+rVV10", "program": "dft", "energy_above_hull_meV_per_atom": 1, "magnetic_order": "none"}, "notes_on_the_results": {"notes": ["The bands are r²SCAN's, corrected by a fit to HSE06's own levels at 48 k-points. Near the edges the fit misses a point that is left out of it by about 20 meV, on average.", "The bands have an overlap of 0.19 eV, against an overlap of 0.12 eV in r²SCAN with spin–orbit coupling. A narrow gap or an overlap can change much with the method, and these results with it.", "Within 0.3 eV of their bottom, the conduction bands have minima at a point near k = (0.13, 0, 0.99) (one valley) and at a point near k = (0.4, 0.05, 0.24) (8 valleys, 0.14 eV higher). Here k is in the reciprocal axes of the conventional cell. Valleys with a barrier of under 15 meV between them count as one.", "If the real crystal has a gap, even HSE06 may leave it too narrow or closed, since the structure was relaxed without one, which can move the bonds that set it.", "The undoped crystal's own electrons and holes change the coefficient by 10 μV/K or more up to 10²⁰ per cm³ at 300 K, up to 10²¹ at 600 K and up to 10²¹ at 900 K, and the second set's often at heavier doping and lower temperature too. Those values, of which some even have their sign reversed, hang on the overlap, and on giving electrons and holes the same relaxation time.", "The undoped values hang on the overlap, and the coefficient above all on the assumption that electrons and holes have the same relaxation time.", "The values without an axis are for grains of all orientations side by side. It can conduct under 5% as well along c as it does at best, so the coefficient there is of little use, and a few carriers of the other sign can set it.", "The highest power factor is sought among the dopings of 10¹⁷ to 10²¹ per cm³ that give the coefficient the carriers' own sign, and leave the Fermi level within 0.5 eV of the overlap. At 900 K it is still rising at one of those limits. At 300, 600 and 900 K its coefficient is under 100 μV/K in size, so the carriers' own conduction of heat would leave a poor thermoelectric."]}, "run_times": {"this_property": ["r²SCAN single point, 2 runs (8 atoms): 8 s (49 k-points) and 21 s (512 k-points) on 4 vCPUs (AMD EPYC).", "r²SCAN single point with band energies, 2 runs (8 atoms, 243 k-points): 12 s (bands at 293 k-points) and 13 s (bands at 87 k-points) on 16 vCPUs (AMD EPYC).", "r²SCAN single point with band energies, 2 runs (8 atoms, 243 k-points): 15 s (bands at 10 k-points) and 22 s (bands at 62 k-points) on 4 vCPUs (AMD EPYC).", "r²SCAN+SOC single point with band energies, 9 runs (8 atoms, 243 k-points): from 12 s (bands at 6 k-points) to 53 s (bands at 128 k-points) on 16 vCPUs (AMD EPYC), summing to 4.7 min.", "Gaussian-process model of a hybrid's correction to the bands, 4 runs: 3 s each on 4 vCPUs (AMD EPYC), summing to 12 s.", "HSE06+SOC single point with band energies, 3 runs (8 atoms, 25 k-points, light settings): from 1.9 min (bands at 18 k-points) to 2.1 min (bands at 12 k-points) on 16 vCPUs (AMD EPYC), summing to 6.0 min.", "BoltzTraP2, band interpolation and Boltzmann transport (8 atoms, 8 bands, 598 irreducible k-points): 12 s on 4 vCPUs (AMD EPYC).", "BoltzTraP2, band interpolation and search for valleys (8 atoms, 8 bands, 598 irreducible k-points): 11 s on 4 vCPUs (AMD EPYC).", "Together these used 3.1 vCPU-hours."]}}